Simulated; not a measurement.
{"material": "amorphous SiO₂/largely crystalline HfO₂ with an oxide layer of 75% Ca and 25% Li", "family": "dipole layers between amorphous silica and largely crystalline hafnia", "design": {"dopant": "Ca", "codopant": "Li", "share": 25}, "added_cations_1e14_per_cm2": {"Ca": 5.44, "Li": 1.81}, "method": "Learned potentials made this structure. NEP89 quenched the two films, and PET-MAD relaxed them, and then, with every mass set to 25 u, melted the middle of the stack at 5000 K, held it at 3200 K for 4.5 ps, cooled it to 1400 K in 9 ps and then to 100 K, and relaxed it. r²SCAN at 500 eV (PAW, Γ point, dipole correction) then relaxed it for up to 12 steps, towards 0.12 eV/Å. Atoms tagged 0 stayed where the potentials put them, and those tagged 2 moved as one body. The undoped stacks' and crystalline oxides' values were calculated beforehand in the DFT code, with the same PAW files. A threshold shift is the vacuum step of a blank, which is the same stack with a layer of HfO₂, less this stack's.", "check_against_measurements": "This method missed its check: for six elements, differences between mean shifts were 0.32 V off, where 0.25 was allowed and predicting no change gives 0.44. That supports a large change's direction, and not its size. The other quantities are unchecked. No measured shift was compared for Ca. No measured shift was compared for Li.", "limits": "There is no silicon channel, gate metal or fixed charge, and the layer was put at the interface by hand. The potentials have no explicit long-range electrostatics. PET-MAD's energies favour large dipoles more than r²SCAN's do, so it probably exaggerates differences between layers. The slab's free faces can set its gap. The melt's height is fixed by an assumed volume for each oxide, which the added thickness mostly repeats.", "note": "This is one small glass. Its step scatters from glass to glass by 0.6 to 1.2 V, depending on the layer, so only the mean of many is a prediction. A state's shares are as the DFT code divides it among the atoms, and another division would give other shares.", "zero_of_the_shifts": "The blank only adds HfO₂ to HfO₂, which should shift nothing, yet its vacuum step lies 0.26 ± 0.05 V from that of the stack with no layer, for an unknown cause. So the zero of these shifts is unsure by about that much, and those from the blank were mostly more negative than the measured ones.", "threshold_shift_of_all_cells_V": {"mean": -0.834, "standard_error": 0.082, "cells": 124, "mean_from_the_stack_with_no_layer": -0.563}, "r2SCAN": {"vacuum_step_hafnia_less_silica_eV": -1.216, "slab_gap_eV": 3.996, "highest_filled_state_shares": {"O": 0.94, "Si": 0.04, "Hf": 0.0, "Ca": 0.01, "Li": 0.01}, "lowest_empty_state_shares": {"O": 0.42, "Si": 0.0, "Hf": 0.56, "Ca": 0.01, "Li": 0.0}, "threshold_shift_V": -0.166, "largest_force_left_eV_per_angstrom": 0.05, "dopants": {"Ca": {"effective_coordination_number": 5.13, "oxygen_bond_angstrom": 2.354, "share_of_its_oxygens_on_Si": 0.58, "share_of_its_oxygens_on_Hf": 0.54}, "Li": {"effective_coordination_number": 3.43, "oxygen_bond_angstrom": 1.861, "share_of_its_oxygens_on_Si": 0.57, "share_of_its_oxygens_on_Hf": 0.43}}, "Si_O_Si_bridges": 43, "oxygens_on_one_Si": 10, "O_O_bonds": 0}, "structure_from_the_learned_potentials": {"cell_angstrom": [10.5, 10.5, 28.0], "elements": "O O O O O O O O Si O Si O O O Si O Si O O Si O Si O O Si Si Si O O O Si O O O Si O Si O O O Si O O O O O O O O Si Si Si Si O Si O O O O Si O O Si O Si O Si O O O Si Si Hf O O Hf Hf O O O O Hf O O O O O Hf O Hf O O O O Hf O O Hf O Hf O Hf O O O O O O Hf O O O O Hf Hf Hf O Hf O O Hf O O O Hf O Hf O O O Hf Hf O O Hf O Hf O O O Hf O Hf O Ca Ca O Ca O O Ca O O Li O Li Ca Ca O", "tags": "001010101101101100101000000111100101010101101000101000101111001110101011212122221212212111121121211212122211222212112122112122122122112111121211111111111111111", "positions_angstrom": [[5.346, 7.885, 5.361], [6.791, 5.822, 5.762], [6.502, 7.721, 9.587], [0.037, 2.566, 6.577], [5.72, 2.145, 11.731], [3.437, 4.273, 7.996], [9.459, 4.927, 10.087], [1.665, 0.792, 5.609], [3.688, 9.025, 11.145], [5.941, 0.266, 9.89], [1.586, 2.216, 6.371], [7.035, 5.054, 9.512], [10.354, 7.651, 11.26], [2.336, 8.826, 7.108], [7.48, 0.561, 9.412], [1.771, 3.464, 9.821], [7.77, 0.373, 6.21], [4.191, 5.452, 5.738], [8.139, 1.165, 12.419], [1.474, 7.513, 7.584], [3.785, 0.154, 11.283], [8.383, 5.905, 6.031], [7.542, 0.557, 7.806], [5.347, 9.317, 7.558], [9.937, 8.491, 5.821], [5.214, 8.133, 8.672], [2.143, 9.734, 5.746], [9.256, 5.751, 12.844], [4.789, 6.034, 10.819], [10.45, 0.084, 12.334], [8.948, 10.257, 11.887], [5.153, 6.782, 7.757], [8.458, 3.424, 7.897], [2.78, 3.391, 12.259], [2.932, 2.97, 8.811], [4.781, 8.4, 12.179], [5.375, 6.476, 6.16], [8.432, 9.063, 12.842], [8.534, 5.994, 7.656], [2.273, 8.328, 11.516], [9.028, 3.075, 6.399], [7.722, 2.072, 9.987], [0.153, 3.645, 11.965], [8.937, 9.77, 5.911], [1.694, 5.702, 11.28], [9.098, 7.178, 5.285], [3.725, 9.862, 5.306], [1.899, 6.135, 6.804], [7.943, 3.731, 11.982], [8.52, 4.809, 8.767], [6.353, 6.254, 10.308], [2.922, 4.879, 6.565], [5.168, 9.394, 5.929], [10.449, 7.977, 7.276], [5.143, 6.828, 12.263], [0.84, 8.941, 5.042], [4.006, 8.572, 9.623], [6.113, 3.875, 15.316], [8.505, 10.134, 10.28], [1.688, 4.059, 11.354], [6.382, 10.398, 5.496], [2.355, 1.893, 7.758], [1.269, 7.196, 10.748], [4.143, 2.243, 9.612], [4.838, 1.217, 10.631], [8.192, 1.866, 5.702], [7.254, 2.694, 15.486], [2.261, 3.598, 5.774], [1.595, 7.248, 9.157], [8.988, 4.465, 5.547], [9.334, 4.618, 11.737], [7.369, 2.301, 11.548], [3.97, 2.385, 22.532], [9.731, 2.514, 17.428], [2.681, 4.138, 22.902], [5.61, 7.546, 17.382], [1.305, 4.137, 21.433], [0.182, 9.388, 21.136], [7.962, 5.88, 20.942], [7.957, 9.382, 20.941], [4.081, 4.143, 19.055], [3.967, 9.385, 22.533], [7.13, 2.649, 17.198], [5.436, 5.886, 21.135], [5.121, 7.635, 22.954], [6.815, 4.111, 19.234], [2.708, 9.386, 20.95], [5.558, 4.138, 17.559], [9.651, 5.627, 17.009], [0.347, 4.148, 17.755], [9.28, 0.352, 18.478], [7.926, 7.634, 22.894], [6.891, 0.701, 19.273], [6.932, 5.926, 17.209], [1.304, 7.638, 21.434], [9.358, 4.244, 19.158], [2.676, 0.636, 22.904], [2.572, 9.353, 18.862], [1.594, 7.538, 19.353], [3.972, 5.885, 22.53], [8.644, 3.256, 14.902], [6.556, 4.137, 21.428], [3.888, 0.368, 18.534], [10.367, 7.638, 22.958], [5.123, 4.136, 22.955], [2.678, 7.638, 22.906], [1.586, 4.168, 19.317], [9.457, 7.844, 15.377], [9.215, 9.385, 22.525], [2.712, 5.889, 20.949], [0.185, 2.388, 21.136], [5.431, 9.388, 21.138], [1.64, 7.378, 15.12], [9.217, 2.387, 22.526], [8.016, 9.335, 18.847], [0.329, 0.767, 17.253], [5.118, 0.637, 22.957], [3.063, 2.261, 18.786], [7.925, 0.638, 22.89], [10.365, 0.636, 22.954], [0.303, 7.465, 16.736], [6.889, 9.199, 17.159], [7.928, 4.139, 22.903], [6.827, 7.575, 19.303], [6.548, 0.637, 21.425], [7.959, 2.394, 20.942], [3.338, 6.346, 15.324], [0.188, 5.888, 21.141], [10.37, 4.135, 22.956], [1.708, 2.43, 17.224], [1.302, 0.637, 21.432], [9.217, 5.884, 22.528], [10.164, 0.446, 15.453], [4.383, 2.535, 17.178], [6.551, 7.637, 21.424], [4.016, 7.854, 18.608], [2.955, 5.925, 18.838], [1.204, 9.322, 17.32], [1.493, 0.694, 19.279], [2.71, 2.383, 20.951], [8.28, 5.97, 18.745], [5.433, 2.388, 21.137], [8.261, 2.381, 18.852], [4.73, 7.887, 15.704], [8.135, 9.762, 15.036], [5.681, 0.687, 17.195], [6.83, 1.174, 15.165], [0.319, 8.46, 13.387], [6.781, 6.599, 11.904], [3.088, 4.456, 15.019], [10.144, 1.936, 13.678], [4.341, 5.787, 17.161], [4.549, 6.123, 13.549], [3.002, 3.021, 16.02], [1.701, 5.812, 17.242], [8.615, 7.373, 11.957], [8.411, 5.592, 14.978], [4.524, 3.805, 13.459], [9.294, 7.778, 18.41]]}, "structure_after_r2SCAN": {"cell_angstrom": [10.5, 10.5, 28.0], "elements": "O O O O O O O O Si O Si O O O Si O Si O O Si O Si O O Si Si Si O O O Si O O O Si O Si O O O Si O O O O O O O O Si Si Si Si O Si O O O O Si O O Si O Si O Si O O O Si Si Hf O O Hf Hf O O O O Hf O O O O O Hf O Hf O O O O Hf O O Hf O Hf O Hf O O O O O O Hf O O O O Hf Hf Hf O Hf O O Hf O O O Hf O Hf O O O Hf Hf O O Hf O Hf O O O Hf O Hf O Ca Ca O Ca O O Ca O O Li O Li Ca Ca O", "tags": "001010101101101100101000000111100101010101101000101000101111001110101011212122221212212111121121211212122211222212112122112122122122112111121211111111111111111", "positions_angstrom": [[5.346, 7.885, 5.361], [6.791, 5.822, 5.762], [6.537, 7.748, 9.542], [0.037, 2.566, 6.577], [5.763, 2.093, 11.723], [3.437, 4.273, 7.996], [9.483, 4.91, 10.062], [1.665, 0.792, 5.609], [3.729, 9.013, 11.156], [5.94, 0.238, 9.878], [1.586, 2.216, 6.371], [7.045, 5.051, 9.498], [10.425, 7.625, 11.245], [2.336, 8.826, 7.108], [7.477, 0.537, 9.395], [1.76, 3.446, 9.804], [7.77, 0.373, 6.21], [4.191, 5.452, 5.738], [8.26, 1.141, 12.324], [1.474, 7.513, 7.584], [3.802, 0.142, 11.297], [8.383, 5.905, 6.031], [7.542, 0.557, 7.806], [5.347, 9.317, 7.558], [9.937, 8.491, 5.821], [5.214, 8.133, 8.672], [2.143, 9.734, 5.746], [9.297, 5.712, 12.784], [4.854, 6.063, 10.787], [10.573, 0.067, 12.106], [9.048, 10.233, 11.768], [5.153, 6.782, 7.757], [8.458, 3.424, 7.897], [2.785, 3.3, 12.228], [2.932, 2.97, 8.811], [4.846, 8.404, 12.174], [5.375, 6.476, 6.16], [8.571, 9.056, 12.756], [8.534, 5.994, 7.656], [2.338, 8.276, 11.531], [9.028, 3.075, 6.399], [7.708, 2.051, 9.948], [0.177, 3.615, 11.914], [8.937, 9.77, 5.911], [1.765, 5.662, 11.272], [9.098, 7.178, 5.285], [3.725, 9.862, 5.306], [1.899, 6.135, 6.804], [7.946, 3.712, 11.927], [8.52, 4.809, 8.767], [6.408, 6.287, 10.267], [2.922, 4.879, 6.565], [5.168, 9.394, 5.929], [10.449, 7.977, 7.276], [5.24, 6.837, 12.229], [0.84, 8.941, 5.042], [4.019, 8.57, 9.63], [6.338, 3.739, 15.089], [8.528, 10.098, 10.198], [1.714, 4.024, 11.336], [6.382, 10.398, 5.496], [2.355, 1.893, 7.758], [1.332, 7.154, 10.742], [4.149, 2.241, 9.618], [4.85, 1.198, 10.619], [8.192, 1.866, 5.702], [7.478, 2.558, 15.257], [2.261, 3.598, 5.774], [1.631, 7.23, 9.15], [8.988, 4.465, 5.547], [9.352, 4.574, 11.696], [7.415, 2.26, 11.517], [4.272, 2.224, 22.287], [10.014, 2.353, 17.198], [2.983, 3.977, 22.657], [5.852, 7.396, 17.169], [1.606, 3.976, 21.187], [0.484, 9.226, 20.89], [8.264, 5.719, 20.696], [8.258, 9.221, 20.696], [4.369, 3.973, 18.839], [4.269, 9.224, 22.288], [7.396, 2.513, 16.964], [5.737, 5.725, 20.889], [5.423, 7.474, 22.708], [7.109, 3.964, 18.992], [3.01, 9.224, 20.704], [5.817, 3.986, 17.338], [9.921, 5.482, 16.796], [0.619, 3.992, 17.514], [9.537, 0.16, 18.158], [8.228, 7.473, 22.648], [7.181, 0.545, 19.028], [7.201, 5.778, 16.96], [1.606, 7.477, 21.189], [9.65, 4.082, 18.919], [2.978, 0.474, 22.658], [2.852, 9.198, 18.625], [1.866, 7.381, 19.107], [4.274, 5.724, 22.285], [8.876, 3.12, 14.701], [6.858, 3.976, 21.182], [4.161, 0.212, 18.308], [10.669, 7.477, 22.712], [5.425, 3.975, 22.709], [2.98, 7.477, 22.66], [1.872, 4.003, 19.062], [9.649, 7.77, 15.26], [9.517, 9.224, 22.28], [3.014, 5.728, 20.703], [0.487, 2.226, 20.891], [5.733, 9.226, 20.892], [1.805, 7.272, 14.915], [9.519, 2.225, 22.28], [8.279, 9.175, 18.61], [0.624, 0.608, 16.999], [5.42, 0.475, 22.711], [3.332, 2.109, 18.543], [8.227, 0.477, 22.645], [10.667, 0.475, 22.709], [0.529, 7.339, 16.551], [7.131, 9.041, 16.932], [8.23, 3.977, 22.658], [7.096, 7.409, 19.062], [6.85, 0.476, 21.179], [8.261, 2.233, 20.696], [3.471, 6.219, 15.221], [0.49, 5.727, 20.896], [10.672, 3.974, 22.711], [1.984, 2.271, 16.97], [1.604, 0.476, 21.187], [9.519, 5.723, 22.282], [10.492, 0.274, 15.186], [4.654, 2.377, 16.946], [6.853, 7.476, 21.179], [4.294, 7.693, 18.437], [3.235, 5.772, 18.619], [1.489, 9.176, 17.088], [1.765, 0.54, 19.032], [3.012, 2.222, 20.705], [8.547, 5.803, 18.512], [5.734, 2.226, 20.891], [8.538, 2.221, 18.599], [4.857, 7.789, 15.573], [8.348, 9.655, 14.914], [5.931, 0.526, 16.966], [7.047, 1.04, 14.958], [0.489, 8.53, 13.322], [6.865, 6.635, 11.849], [3.271, 4.326, 14.887], [10.4, 1.846, 13.492], [4.619, 5.635, 16.98], [4.688, 6.055, 13.478], [3.276, 2.81, 15.774], [1.99, 5.701, 17.009], [8.725, 7.35, 11.96], [8.554, 5.461, 14.878], [4.649, 3.768, 13.272], [9.563, 7.618, 18.226]]}, "run_times": ["melt and quench of 2 cells with the learned potential PET-MAD, 64 runs (159 atoms): 1,928 to 5,851 s each on 4 vCPUs (AMD EPYC, Intel Xeon).", "r²SCAN relaxation, 124 runs (159 atoms): 124 to 1,254 s each on 16 vCPUs (AMD EPYC, Intel Xeon).", "HSE06 single point, 4 runs (159 atoms): 362 to 1,818 s each on 16 vCPUs (AMD EPYC, Intel Xeon)."]}